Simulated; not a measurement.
{"formula": "CsSc(SeO3)2", "space_group": "Pnma", "property": "formation and cohesive energy", "units": {"formation energy": "eV per atom", "cohesive energy": "eV per atom"}, "notes": ["The measured volume is a single paper's, mostly at room temperature, and other papers' can differ from it by 1 or 2%.", "These energies are for 0 K, without zero-point motion, and without spin–orbit coupling unless their method names it.", "The starting structure is a measured one from the Crystallography Open Database, with 40 atoms in the primitive cell.", "A method without structure_from relaxed the crystal itself. Its time sums all of its runs on this crystal, with any search of magnetic orders. A method with structure_from starts from that ground state, whose runs its time leaves out, and so does one with relaxed_again_from, which then relaxes the crystal by its own method. Runs on elements and free atoms, which many crystals share, are mostly left out too. Machines differ, so like runs' times can differ severalfold. K-points are counted before symmetry."], "caution": "Some of these results are doubtful; see the notes after them.", "calculated": {"the local density approximation": [{"method": "LDA", "program": "our DFT code", "notes": ["Its PAW files were made for PBE, and in tests two programs' LDA formation energies typically differed by 0.01 eV per atom, and by 0.02 in oxides."], "values": {"formation energy": -2.022}, "volume_above_measured_percent": -6.2, "vCPU_hours": 0.7, "longest_run": "Our DFT code, LDA single point (40 atoms, 16 k-points, spin-polarised): 94 s on 4 vCPUs (Intel Xeon)"}], "GGAs": [{"method": "BLYP", "program": "our DFT code", "caution": "Some of these results are doubtful; see the notes after them.", "values": {"formation energy": -1.763}, "volume_above_measured_percent": 13.6, "vCPU_hours": 0.51, "longest_run": "Our DFT code, BLYP single point (40 atoms, 16 k-points, spin-polarised): 1.7 min on 4 vCPUs (Intel Xeon)"}, {"method": "PBE", "program": "VASP 6.6.1", "values": {"formation energy": -1.745}, "volume_above_measured_percent": 8.1}, {"method": "PBE", "program": "our DFT code", "values": {"formation energy": -1.748}, "volume_above_measured_percent": 8.0, "vCPU_hours": 0.48, "longest_run": "Our DFT code, PBE single point (40 atoms, 16 k-points, spin-polarised): 99 s on 4 vCPUs (Intel Xeon)"}, {"method": "PBEsol", "program": "our DFT code", "values": {"formation energy": -1.815}, "volume_above_measured_percent": 0.7, "vCPU_hours": 0.52, "longest_run": "Our DFT code, PBEsol single point (40 atoms, 16 k-points, spin-polarised): 95 s on 4 vCPUs (Intel Xeon)"}, {"method": "PBEsol", "program": "VASP 6.6.1", "values": {"formation energy": -1.814}, "volume_above_measured_percent": 0.7}, {"method": "revPBE", "program": "our DFT code", "caution": "Some of these results are doubtful; see the notes after them.", "values": {"formation energy": -1.618}, "volume_above_measured_percent": 14.9, "vCPU_hours": 0.46, "longest_run": "Our DFT code, revPBE single point (40 atoms, 16 k-points, spin-polarised): 66 s on 4 vCPUs (Intel Xeon)", "notes_on_the_results": {"notes": ["Its formation energy is from bcc Cs (space group Im-3m), hcp Sc (space group P6_3/mmc, ferromagnetic in revPBE, unlike the real metal), trigonal Se (space group P3_121) and O₂ molecules."]}}, {"method": "RPBE", "program": "our DFT code", "caution": "Some of these results are doubtful; see the notes after them.", "values": {"formation energy": -1.612}, "volume_above_measured_percent": 16.2, "vCPU_hours": 0.54, "longest_run": "Our DFT code, RPBE single point (40 atoms, 16 k-points, spin-polarised): 1.7 min on 4 vCPUs (Intel Xeon)", "notes_on_the_results": {"notes": ["Its formation energy is from bcc Cs (space group Im-3m), hcp Sc (space group P6_3/mmc, ferromagnetic in RPBE, unlike the real metal), trigonal Se (space group P3_121) and O₂ molecules."]}}], "GGAs with dispersion forces": [{"method": "BEEF-vdW", "program": "VASP 6.6.1", "values": {"formation energy": -1.761}, "volume_above_measured_percent": 8.6, "notes_on_the_results": {"notes": ["Its formation energy is from bcc Cs (space group Im-3m), hcp Sc (space group P6_3/mmc, ferromagnetic in BEEF-vdW, unlike the real metal), trigonal Se (space group P3_121) and O₂ molecules."]}}, {"method": "optB86b-vdW", "program": "VASP 6.6.1", "values": {"formation energy": -1.872}, "volume_above_measured_percent": -0.6}, {"method": "optB88-vdW", "program": "VASP 6.6.1", "values": {"formation energy": -1.917}, "volume_above_measured_percent": 0.0}, {"method": "PBE+D3", "program": "our DFT code", "values": {"formation energy": -1.796}, "volume_above_measured_percent": 1.7, "vCPU_hours": 0.6, "longest_run": "Our DFT code, PBE+D3 single point (40 atoms, 16 k-points, spin-polarised): 99 s on 4 vCPUs (Intel Xeon)"}, {"method": "rev-vdW-DF2", "program": "VASP 6.6.1", "values": {"formation energy": -1.856}, "volume_above_measured_percent": 0.1}, {"method": "revPBE+D3", "program": "our DFT code", "values": {"formation energy": -1.717}, "volume_above_measured_percent": 2.9, "vCPU_hours": 0.51, "longest_run": "Our DFT code, revPBE+D3 single point (40 atoms, 16 k-points, spin-polarised): 66 s on 4 vCPUs (Intel Xeon)"}, {"method": "rVV10", "program": "VASP 6.6.1", "values": {"formation energy": -1.866}, "volume_above_measured_percent": 0.8}, {"method": "vdW-DF-cx", "program": "VASP 6.6.1", "values": {"formation energy": -1.829}, "volume_above_measured_percent": -0.7}, {"method": "vdW-DF2", "program": "VASP 6.6.1", "values": {"formation energy": -1.903}, "volume_above_measured_percent": 7.4}, {"method": "vdW-DF3-opt2", "program": "VASP 6.6.1", "values": {"formation energy": -1.885}, "volume_above_measured_percent": -1.1}], "meta-GGAs": [{"method": "LAK", "program": "VASP 6.6.1", "values": {"formation energy": -1.927}, "volume_above_measured_percent": 2.2, "notes_on_the_results": {"notes": ["Its formation energy is from bcc Cs (space group Im-3m), hcp Sc (space group P6_3/mmc, ferromagnetic in LAK, unlike the real metal), trigonal Se (space group P3_121) and O₂ molecules."]}}, {"method": "MS2", "program": "VASP 6.6.1", "values": {"formation energy": -1.829}, "volume_above_measured_percent": 3.0, "notes_on_the_results": {"notes": ["Its formation energy is from bcc Cs (space group Im-3m), hcp Sc (space group P6_3/mmc, ferromagnetic in MS2, unlike the real metal), trigonal Se (space group P3_121) and O₂ molecules."]}}, {"method": "revTPSS", "program": "VASP 6.6.1", "notes": ["In our tests this functional took one or more elements, which it isn't run on, to energies that seem too low by over 0.1 eV per atom. A compound could do the same."], "values": {"formation energy": -1.754}, "volume_above_measured_percent": 5.2}, {"method": "r²SCAN", "program": "our DFT code", "values": {"formation energy": -1.891, "cohesive energy": 4.57}, "volume_above_measured_percent": 1.6, "vCPU_hours": 0.66, "longest_run": "Our DFT code, r²SCAN single point with band energies (40 atoms, 16 k-points, bands at 35 k-points): 37 s on 16 vCPUs (AMD EPYC)", "notes_on_the_results": {"notes": ["Its formation energy is from bcc Cs (space group Im-3m), hcp Sc (space group P6_3/mmc, ferromagnetic in r²SCAN, unlike the real metal; the moments lower it by about 40 meV per atom), trigonal Se (space group P3_121) and O₂ molecules."]}}, {"method": "r²SCAN", "program": "VASP 6.6.1", "values": {"formation energy": -1.897, "cohesive energy": 4.56}, "volume_above_measured_percent": 1.7, "notes_on_the_results": {"notes": ["Its formation energy is from bcc Cs (space group Im-3m), hcp Sc (space group P6_3/mmc, ferromagnetic in r²SCAN, unlike the real metal; the moments lower it by about 40 meV per atom), trigonal Se (space group P3_121) and O₂ molecules."]}}, {"method": "r²SCAN+D3", "program": "our DFT code", "values": {"formation energy": -1.918}, "volume_above_measured_percent": -1.2, "vCPU_hours": 0.67, "longest_run": "Our DFT code, r²SCAN+D3 relaxation (40 atoms, 16 k-points, 6 steps): 28 s on 16 vCPUs (AMD EPYC)", "notes_on_the_results": {"notes": ["Its formation energy is from bcc Cs (space group Im-3m), hcp Sc (space group P6_3/mmc, ferromagnetic in r²SCAN+D3, unlike the real metal; the moments lower it by about 40 meV per atom), trigonal Se (space group P3_121) and O₂ molecules."]}}, {"method": "r²SCAN+D4", "program": "our DFT code", "values": {"formation energy": -1.924}, "volume_above_measured_percent": -0.6, "vCPU_hours": 0.95, "longest_run": "Our DFT code, r²SCAN+D4 single point with band energies (40 atoms, 16 k-points, bands at 35 k-points): 79 s on 16 vCPUs (Intel Xeon)", "notes_on_the_results": {"notes": ["Its formation energy is from bcc Cs (space group Im-3m), hcp Sc (space group P6_3/mmc, ferromagnetic in r²SCAN+D4, unlike the real metal; the moments lower it by about 40 meV per atom), trigonal Se (space group P3_121) and O₂ molecules."]}}, {"method": "r²SCAN+rVV10", "program": "our DFT code", "values": {"formation energy": -1.94, "cohesive energy": 4.69}, "volume_above_measured_percent": -2.2, "vCPU_hours": 0.57, "longest_run": "Our DFT code, r²SCAN+rVV10 relaxation (40 atoms, 16 k-points, 8 steps): 25 s on 16 vCPUs (AMD EPYC)", "notes_on_the_results": {"notes": ["Its formation energy is from bcc Cs (space group Im-3m), hcp Sc (space group P6_3/mmc, ferromagnetic in r²SCAN+rVV10, unlike the real metal; the moments lower it by about 40 meV per atom), trigonal Se (space group P3_121) and O₂ molecules."]}}, {"method": "SCAN", "program": "VASP 6.6.1", "values": {"formation energy": -1.935}, "volume_above_measured_percent": 0.6, "notes_on_the_results": {"notes": ["Its formation energy is from bcc Cs (space group Im-3m), hcp Sc (space group P6_3/mmc, ferromagnetic in SCAN, unlike the real metal), trigonal Se (space group P3_121) and O₂ molecules."]}}], "hybrid functionals": [{"method": "B3LYP", "program": "our DFT code", "caution": "Some of these results are doubtful; see the notes after them.", "values": {"formation energy": -1.85}, "volume_above_measured_percent": 9.2, "vCPU_hours": 1.7, "longest_run": "Our DFT code, B3LYP relaxation (40 atoms, 9 k-points, 7 steps): 1.7 min on 16 vCPUs (AMD EPYC)", "notes_on_the_results": {"notes": ["Its formation energy is from bcc Cs (space group Im-3m), hcp Sc (space group P6_3/mmc, ferromagnetic in the lowest state that our search found in B3LYP, unlike the real metal), trigonal Se (space group P3_121) and O₂ molecules."]}}, {"method": "HSE06", "program": "our DFT code", "values": {"formation energy": -1.795}, "volume_above_measured_percent": 4.8, "vCPU_hours": 1.8, "longest_run": "Our DFT code, HSE06 relaxation (40 atoms, 9 k-points, 6 steps): 1.9 min on 16 vCPUs (AMD EPYC)", "notes_on_the_results": {"notes": ["Its formation energy is from bcc Cs (space group Im-3m), hcp Sc (space group P6_3/mmc, ferromagnetic in the lowest state that our search found in HSE06, unlike the real metal; the moments lower it by about 60 meV per atom), trigonal Se (space group P3_121) and O₂ molecules."]}}, {"method": "HSE06", "program": "VASP 6.6.1", "values": {"formation energy": -1.799}, "volume_above_measured_percent": 4.5, "notes_on_the_results": {"notes": ["Its formation energy is from bcc Cs (space group Im-3m), hcp Sc (space group P6_3/mmc, ferromagnetic in the lowest state that our search found in HSE06, unlike the real metal; the moments lower it by about 60 meV per atom), trigonal Se (space group P3_121) and O₂ molecules."]}}, {"method": "HSE06+D3", "program": "our DFT code", "values": {"formation energy": -1.857}, "volume_above_measured_percent": -2.7, "vCPU_hours": 1.6, "longest_run": "Our DFT code, HSE06+D3 relaxation (40 atoms, 9 k-points, 6 steps): 77 s on 16 vCPUs (AMD EPYC)", "notes_on_the_results": {"notes": ["Its formation energy is from bcc Cs (space group Im-3m), hcp Sc (space group P6_3/mmc, ferromagnetic in the lowest state that our search found in HSE06+D3, unlike the real metal; the moments lower it by about 60 meV per atom), trigonal Se (space group P3_121) and O₂ molecules."]}}, {"method": "HSEsol", "program": "our DFT code", "values": {"formation energy": -1.865}, "volume_above_measured_percent": -0.4, "vCPU_hours": 5.1, "longest_run": "Our DFT code, HSEsol relaxation (40 atoms, 9 k-points, 8 steps): 11 min on 16 vCPUs (AMD EPYC)", "notes_on_the_results": {"notes": ["Its formation energy is from bcc Cs (space group Im-3m), hcp Sc (space group P6_3/mmc, ferromagnetic in the lowest state that our search found in HSEsol, unlike the real metal), trigonal Se (space group P3_121) and O₂ molecules."]}}, {"method": "PBE0", "program": "our DFT code", "values": {"formation energy": -1.805}, "volume_above_measured_percent": 4.6, "vCPU_hours": 2.8, "longest_run": "Our DFT code, PBE0 relaxation (40 atoms, 9 k-points, 6 steps): 5.2 min on 16 vCPUs (Intel Xeon)", "notes_on_the_results": {"notes": ["Its formation energy is from bcc Cs (space group Im-3m), hcp Sc (space group P6_3/mmc, ferromagnetic in the lowest state that our search found in PBE0, unlike the real metal), trigonal Se (space group P3_121) and O₂ molecules."]}}, {"method": "r²SCAN0", "program": "our DFT code", "values": {"formation energy": -1.898}, "volume_above_measured_percent": 0.6, "vCPU_hours": 2.1, "longest_run": "Our DFT code, r²SCAN0 relaxation (40 atoms, 9 k-points, 7 steps): 2.5 min on 16 vCPUs (AMD EPYC)", "notes_on_the_results": {"notes": ["Its formation energy is from bcc Cs (space group Im-3m), hcp Sc (space group P6_3/mmc, ferromagnetic in the lowest state that our search found in r²SCAN0, unlike the real metal), trigonal Se (space group P3_121) and O₂ molecules."]}}, {"method": "r²SCANh", "program": "our DFT code", "values": {"formation energy": -1.893}, "volume_above_measured_percent": 1.1, "vCPU_hours": 2.3, "longest_run": "Our DFT code, r²SCANh relaxation (40 atoms, 9 k-points, 6 steps): 3.5 min on 16 vCPUs (Intel Xeon)", "notes_on_the_results": {"notes": ["Its formation energy is from bcc Cs (space group Im-3m), hcp Sc (space group P6_3/mmc, ferromagnetic in the lowest state that our search found in r²SCANh, unlike the real metal; the moments lower it by about 75 meV per atom), trigonal Se (space group P3_121) and O₂ molecules."]}}]}, "without_a_value": [{"methods": ["AM05 in VASP"], "why": "It ran, and gave no value of this that we count. Its report says: Elemental O couldn't be calculated in AM05, so there is no formation energy."}, {"methods": ["r²SCAN in ABINIT"]}, {"methods": ["r²SCAN-L in VASP"], "why": "Our set-up doesn't run it."}, {"methods": ["OFR2 in VASP"], "why": "Our set-up doesn't run it."}], "notes_on_the_results": {"notes_on_several_methods": [{"methods": ["BLYP", "revPBE", "RPBE", "B3LYP"], "note": "Its relaxation moved far from the starting structure, so its bonding may differ from the real crystal's."}]}}